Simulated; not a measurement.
{"formula": "Zn5TeSe4", "space_group": "I-4m2", "property": "point defect", "of": {"defect": "interstitial Te"}, "method": {"name": "HSE06 supercell at one k-point, with the atoms held where r²SCAN left them after a search in PBEsol, and corrected for its size", "program": "VASP 6.6.1, with our DFT code for the band gap and the permittivities, and pydefect 0.10.1 for the correction"}, "notes": ["Charges from +2 to −2 were calculated, in a supercell of 90 atoms whose images lie 12.2 Å apart. There, at one mean-value k-point, away from Γ, VASP relaxed 22 defect structures with PBEsol, and then, with r²SCAN, the best at each charge that the defect held. A relaxation stops, often at its first step in the second functional, once it is predicted to gain under 4 meV more in the first or 8 meV in the second, and that gain is counted. One that runs out of steps may have up to 50 meV left. The size correction (after Kumagai and Oba) uses a static permittivity of 9.7 to 9.8 by axis.", "Each charge's spin was chosen at a k-point that splits degenerate levels, and in PBEsol unless another came close there, so a higher one may be the true one. Only its likeliest places were calculated, so a lower one may have been missed. Only the nearest neighbours are listed, so longer bonds may be left out.", "The remaining notes are on the crystal's structure and ground state.", "The gap in r²SCAN is typically 20 to 30% too narrow, by our tests.", "With spin–orbit coupling a gap in r²SCAN is usually too narrow, so it needn't be nearer the real one than the gap without."], "caution": "Some of these results are doubtful; see the notes after them.", "structure": {"cell": {"a": 4.078, "c": 28.681}, "sites": [["Zn", "2a", 0, 0, 0], ["Zn", "4e", 0, 0, 0.1937], ["Zn", "4e", 0, 0, 0.4033], ["Te", "2c", 0, 0.5, 0.25], ["Se", "4f", 0, 0.5, 0.0483], ["Se", "4f", 0, 0.5, 0.6451]], "relaxed_in": "r²SCAN", "starting_structure": "a calculated one from the Materials Project"}, "values": {"host_band_gap_eV": 2.07, "stable_charges": [2, 1, 0], "transition_levels": [{"charges": "+2/+1", "above_valence_band_eV": 0.64, "below_conduction_band_eV": 1.43}, {"charges": "+1/0", "above_valence_band_eV": 0.69, "below_conduction_band_eV": 1.38}]}, "ground_state": {"method": "r²SCAN", "program": "our DFT code", "energy_above_hull_meV_per_atom": 15, "magnetic_order": "none"}, "notes_on_the_results": {"notes": ["VASP then ran HSE06 on three of the defect's structures and on the perfect cell, with the atoms held. Those are the states that were stable in r²SCAN or might become so, and the hybrid hasn't tested any other charge. The valence-band top is the perfect cell's highest level, moved by r²SCAN's step from its k-point to the true top, and the gap of 2.1 eV is HSE06's by our DFT code. These values leave out spin–orbit coupling, which narrows the ground state's gap by 0.21 eV.", "As the Fermi level rises through the gap, the defect's charge goes from +2 to +1, then 0. (+2/+1) lies 0.64 eV above the valence-band top and 1.43 eV below the conduction-band bottom. (+1/0) lies 0.69 eV above the valence-band top and 1.38 eV below the conduction-band bottom. No negative state was found to be stable in the gap.", "Counting from the valence-band top, the study from r²SCAN's energies, in the same gap, has (+2/0) at 0.61 eV.", "At a charge of 0, it has 2 Zn at 2.50 to 2.56 Å and 1 Te at 2.66 Å, and one Te atom has moved 1.4 Å away from it. At a charge of +1, with one unpaired electron and 92% of the atoms' spin on four Te, it has 1 Zn at 2.48 Å and 2 Te at 2.82 Å, and one Zn atom has moved 0.8 Å away from it. At a charge of +2, it has 1 Zn at 2.53 Å and 2 Te at 2.76 Å, and one Zn atom has moved 1.1 Å away from it.", "The charge +1 is stable by only 0.02 eV, which is within this method's error, so it may not be stable at all."], "on_the_method": {"known_error": "This sort of defect wasn't checked systematically, but donors' levels deeper than 0.1 eV were 0.3 eV from measured ones on average, and anion vacancies' 0.5 eV."}}, "run_times": {"this_property": ["Our DFT code, r²SCAN single point (10 atoms, 49 k-points): 7 s on 4 vCPUs (Intel Xeon 6975P-C).", "Our DFT code, HSE06 single point (10 atoms, 49 k-points): 40 s on 16 vCPUs (Intel Xeon).", "Our DFT code, r²SCAN single point with band energies (10 atoms, 81 k-points, bands at 4 k-points): 9 s on 4 vCPUs (Intel Xeon 6975P-C).", "Our DFT code, r²SCAN DFPT Γ-point phonons, permittivity and Born charges with their ground state (10 atoms, 81 k-points, 392-point k-mesh for the density and further k-points of its own for the field's response): 68 s on 16 vCPUs (AMD EPYC).", "pydefect, finite-size charge corrections, 19 runs: 1 to 4 s each on 4 vCPUs, summing to 41 s.", "Its runs, timed or not, include those on the perfect crystal, and the semilocal search for the defect's structures."]}}